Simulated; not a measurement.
{"formula": "Sr4Se3S", "space_group": "R-3m", "property": "large polarons", "method": {"name": "r²SCAN+rVV10, by Fröhlich's model and Feynman's solution of it, from the band masses, the Born charges and the vibrations at Γ, with the response to a field in r²SCAN", "program": "dft", "known_error": "In our tests on six simple semiconductors and halides, the electrons' coupling lay within 20% of the value that follows from measurements in five (listed by Devreese, arXiv:cond-mat/0004497) and was half of it in CuCl (whose measured phonon we took from memory), and holes, edges of d or f bands and compounds of Pb, Bi or Po weren't tested."}, "notes": ["Spin–orbit coupling is left out. Where an edge is made of the levels of Se, other than s levels, it can change that carrier's mass severalfold, and the other values change with the mass.", "Masses are in electron masses, at the polar phonons' energy from each band edge, and α is the Fröhlich coupling. The model leaves out short-range forces, which can trap a carrier whatever its α.", "Here k is in the reciprocal vectors of the cell that is given.", "The remaining notes are on the crystal's structure and ground state.", "The gap in r²SCAN+rVV10 is typically 20 to 30% too narrow, by our tests."], "structure": {"cell": {"a": 4.373, "c": 42.869}, "sites": [["Sr", "6c", 0, 0, 0.127], ["Sr", "6c", 0, 0, 0.3757], ["Se", "3a", 0, 0, 0], ["Se", "6c", 0, 0, 0.2486], ["S", "3b", 0, 0, 0.5]], "relaxed_in": "r²SCAN+rVV10", "starting_structure": "a calculated one from the Materials Project"}, "values": {"electron_frohlich_coupling": 1.71, "electron_polaron_binding_meV": 49, "electron_polaron_mass_m_e": 0.57, "hole_frohlich_coupling": 2.17, "hole_polaron_binding_meV": 63, "hole_polaron_mass_m_e": 1.2, "mean_longitudinal_polar_phonon_meV": 28}, "ground_state": {"method": "r²SCAN+rVV10", "program": "dft", "energy_above_hull_meV_per_atom": 4, "magnetic_order": "none"}, "notes_on_the_results": {"notes": ["ε∞ is 4.62 and ε₀ is 10.2, and 1/ε∞ − 1/ε₀, as a mean over directions, is 0.118. The longitudinal polar modes that screen most lie between 26 and 32 meV.", "Electrons, at the zone-boundary point k = (0, 0.5, 1): the conductivity mass is 0.39, and α uses ⟨√m⟩² = 0.43. Summed over the polar modes, α is 1.71, and with a mean phonon of 28 meV the length √(ħ/2mω) is 17.7 Å. The polaron is bound by 49.3 meV, and its mass is 0.57. With the band's anisotropy, the coupling adds to the polaron's mass, to first order, as α = 1.92 would in a round band. By direction and band, the masses run from about 0.29 to 1.2 or more, so one mass stands for them only roughly.", "Holes, at Γ: the conductivity mass is 0.79, and α uses ⟨√m⟩² = 0.69, over 2 bands. Summed over the polar modes, α is 2.17, and with a mean phonon of 28 meV the length √(ħ/2mω) is 14.0 Å. The polaron is bound by 62.9 meV, and its mass is 1.2. The bands' mixing, which is left out, would make the polaron heavier. By direction and band, the masses run from about 0.24 to 1.4 or more, so one mass stands for them only roughly.", "Each band within 0.12 eV of an edge is calculated out to 0.4 Å⁻¹ from it, and interpolated smoothly between the calculated directions. The conductivity mass is from the carriers' mean squared speed in those bands, by Boltzmann's weights. Their kT is set to two fifths of the phonons' energy, so that a parabolic band's current would be carried at that energy.", "For the coupling and the range of masses, a band is taken as a parabola in each direction, which understates α and the polaron's mass where it flattens further out. Where it doesn't reach the phonons' energy, the parabola is fitted where it comes nearest to that, and is rough. In the coupling, a split-off band counts by its Boltzmann factor at 300 K, or is left out if it's over 0.04 eV away and flat in some direction. A polaron's mass is the conductivity mass times the factor that Feynman's whole solution gives for the ellipsoid that best fits its band."]}, "run_times": {"this_property": ["r²SCAN+rVV10 finite-difference Γ-point phonons with their ground state (8 atoms, 49 k-points): 14 s on 16 vCPUs (AMD EPYC).", "r²SCAN DFPT permittivity and Born charges with their ground state (8 atoms, 49 k-points, further k-points of its own for the field's response): 29 s on 4 vCPUs (Intel Xeon 6975P-C).", "r²SCAN+rVV10 single point with band energies (8 atoms, 49 k-points, bands at 98 k-points): 9 s on 16 vCPUs (AMD EPYC).", "r²SCAN+rVV10 single point with band energies (8 atoms, 49 k-points, bands at 56 k-points): 27 s on 4 vCPUs (Intel Xeon).", "Together these used 9.9 vCPU-minutes."]}}